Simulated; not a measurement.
{"formula": "BaZn2Sn2", "space_group": "P4/nmm", "property": "orbital make-up of the electronic states", "method": {"name": "r²SCAN, with Löwdin's projections of the states", "program": "our DFT code", "known_error": "In our tests on 61 crystals, our DFT code and VASP agreed within 0.05 eV on a centre and 1 point on a share nine times in ten, but another choice of orbitals often changes a share by 10 to 60% of itself, and typically moves a centre by 0.1 eV, or by 0.3 for an early metal's d and 0.7 for a metal's p."}, "notes": ["Our DFT code projects the states on free atoms' orbitals, made orthogonal by Löwdin's method, and our own script averages over energy, so counts and shares are approximate.", "A shell's centre is the mean energy of the middle 80% of its filled states, over all its element's atoms, and its marks are the means around their 10% and 90% points. Its count includes its share of the bonds, so a formally empty shell has one too.", "In our tests against measurement (in arXiv:1505.05245 and arXiv:2007.11150), r²SCAN put the d states of Zn and Cd 1.6 to 3.2 eV too high.", "Energies are from the Fermi level, and states are counted down to −17 eV. A shell may have gaps between its marks, so its centre is a mean and needn't be a level. Weight in a distant band can pull a mark far out, and the centre too.", "Densities of states are of both spins, and are converged to about 5%, except beside narrow peaks and in dips. Those at the Fermi level are averaged over about 0.1 eV, so beside a steep edge they take in its tail.", "The rest of the states lies in shells that aren't named, such as most elements' outer s, or in no orbital, as between the atoms. Most metals' empty p shells aren't projected on, so their neighbours' counts and shares take in part of that weight.", "The empty d shell of Ba is projected on for the shares, and not for the counts.", "The d shell of Ba is wide enough to take in part of the neighbours' states, so its weight at the Fermi level can be too high.", "These states are calculated without spin–orbit coupling, which would split Ba 5p and Sn 5p."], "values": {"filled_shells": {"Ba 5p": {"electrons_per_atom": 6.0, "centre_eV": -13.94, "lower_mark_eV": -14.0, "upper_mark_eV": -13.5}, "Zn 3d": {"electrons_per_atom": 10.0, "centre_eV": -7.65, "lower_mark_eV": -7.9, "upper_mark_eV": -7.4}, "Sn 5s": {"electrons_per_atom": 1.7, "centre_eV": -7.39, "lower_mark_eV": -9.4, "upper_mark_eV": -3.2}, "Sn 5p": {"electrons_per_atom": 3.7, "centre_eV": -2.55, "lower_mark_eV": -6.4, "upper_mark_eV": -0.7}}, "states_at_the_fermi_level_per_eV_per_atom": 0.25, "mean_states_per_eV_per_atom_in_ranges_from_the_fermi_level": {"−1.5 to 0 eV": 0.39, "−0.3 to 0 eV": 0.21, "0 to 0.3 eV": 0.26, "0 to 1.5 eV": 0.31}, "shares_at_the_fermi_level_percent": {"Sn 5p": 61, "Ba 5d": 14, "Sn 5s": 7, "Zn 3d": 1, "the rest": 16}, "states_at_the_fermi_level_per_eV_per_atom_of_its_element": {"Ba 5d": 0.18, "Zn 3d": 0.008, "Sn 5s": 0.042, "Sn 5p": 0.38}}, "structure": {"origin_choice": 2, "cell": {"a": 4.764, "c": 11.274}, "sites": [["Ba", "2c", 0.25, 0.25, 0.2421], ["Zn", "2a", 0.75, 0.25, 0], ["Zn", "2c", 0.25, 0.25, 0.6346], ["Sn", "2b", 0.75, 0.25, 0.5], ["Sn", "2c", 0.25, 0.25, 0.8722]], "relaxed_in": "r²SCAN", "starting_structure": "a measured one from the Crystallography Open Database"}, "ground_state": {"method": "r²SCAN", "program": "our DFT code", "energy_above_hull_meV_per_atom": 0, "magnetic_order": "none"}, "notes_on_the_results": {"notes": ["Within 1.5 eV of the Fermi level the density of states, per eV and atom and averaged over about 0.1 eV, is highest (0.66) at the upper end of that range. Within 1.5 eV of the Fermi level it is lowest (0.13) at +0.55 eV."]}, "run_times": {"this_property": ["Our DFT code, r²SCAN single point with density of states, 2 runs (10 atoms, 256 k-points, 1,176-point k-mesh for the density of states): 19 s each on 16 vCPUs (AMD EPYC).", "Of these, the runs added for the analysis of the shells used 5.1 vCPU-minutes.", "Of these, the runs added for the analysis of the Fermi level used 5.1 vCPU-minutes."]}}